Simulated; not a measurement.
{"formula": "GdIr2", "space_group": "Fd-3m", "property": "relaxed structure and ground state", "method": {"name": "LDA", "program": "dft", "in_general": "The crystal is relaxed with density functional theory in a plane-wave PAW code, using LDA, the local density approximation, with spin. DFT starts from a learned potential's guess (PET-MAD or PET-OMat) where that lies near the starting structure, and from the starting structure too where the guess goes far. A few collinear magnetic orders are tried wherever a moment survives, and the relaxation keeps the starting symmetry unless such an order lowers it. All this is at 0 K, for perfectly ordered crystals, without zero-point energy, spin–orbit coupling, a Hubbard U or long-range dispersion forces.", "caveats": ["Its PAW files were made for PBE, and in tests two programs' LDA formation energies typically differed by 0.01 eV per atom, and by 0.02 in oxides."]}, "structure": {"origin_choice": 2, "cell": {"a": 7.46}, "sites": [["Gd", "8a", 0.125, 0.125, 0.125], ["Ir", "16d", 0.5, 0.5, 0.5]], "relaxed_in": "LDA", "starting_structure": "a measured one from the Crystallography Open Database", "before_relaxation": {"space_group": "Fd-3m", "origin_choice": 2, "cell": {"a": 7.55}, "sites": [["Gd", "8a", 0.125, 0.125, 0.125], ["Ir", "16d", 0.5, 0.5, 0.5]]}}, "values": {"volume_Å3_per_atom": 17.3, "density_g_per_cm3": 17.33, "formation_energy_eV_per_atom": -0.791, "band_gap_eV": 0.0, "magnetic_order": "ferromagnetic", "net_spin_moment_μB_per_formula_unit": 7.01, "largest_atomic_spin_moment_μB": 6.95}, "measured": ["Measured at an unlisted temperature: a = 7.550 Å (Compton and Matthias, Acta Crystallographica 12, 651, 1959; COD 2310173). The relaxed volume is 3.5% smaller."], "notes_on_the_results": {"notes": ["Relaxed GdIr₂: space group Fd-3m, 6 atoms in the primitive cell, 17.30 Å³ per atom, 17.33 g/cm³", "Neighbours: Gd has 12 Ir at 3.09 Å and 4 Gd at 3.23 Å. Ir has 6 Ir at 2.64 Å and 6 Gd at 3.09 Å [icosahedron].", "Formation energy: −0.791 eV per atom, from hcp Gd (space group P6_3/mmc, antiferromagnetic in LDA, unlike the real metal) and fcc Ir (space group Fm-3m).", "Magnetism: ferromagnetic, with a net moment of 7.01 μB per formula unit (μ₀M = 1.575 T). The moments within atomic spheres, whose radii are about 0.4 of each atom's shortest bond and so grow with it, are Gd 6.95 μB.", "This is the lowest state found from five collinear starts. On the structure relaxed from parallel spins, rougher runs with fewer k-points give the states these energies in meV per Gd, by the share of Gd–Gd pairs that are opposed: parallel, 0; 3/4 at 3.23 Å, +5.3; half at 3.23 Å, +7.0; 1/4 at 3.23 Å, +7.0; all at 3.23 Å, +7.9. With the full k-points, and relaxed only where that promised a gain, the best other state lies 5.7 meV per Gd higher.", "Band gap (LDA): none, so it is a metal. The density of states at the Fermi level, averaged over about 0.1 eV, is 0.45 per eV per atom. Its spin polarisation is 8%, in favour of the majority spin."]}, "run_times": {"this_calculation": ["LDA single point, 9 runs (spin-polarised): from 6 s (6 atoms, 5×5×5 k-mesh) to 25 s (12 atoms, 216 k-points, light settings) on 4 vCPUs (AMD EPYC), summing to 2.0 min.", "LDA single point (12 atoms, 512 k-points, spin-polarised): 13 s on 16 vCPUs (AMD EPYC).", "LDA relaxation (6 atoms, 7×7×7 k-mesh, spin-polarised, 4 steps): 11 s on 4 vCPUs (AMD EPYC).", "LDA single point with band energies (6 atoms, 1,024 k-points, bands at 83 k-points, spin-polarised): 17 s on 4 vCPUs (AMD EPYC).", "Together these used 13 vCPU-minutes."]}}